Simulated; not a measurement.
{"material": "HfO2 with Gd on 12.5% of the cation sites, Si on 6.25% of the cation sites and compensating vacancies on 3.12% of the O sites, stress-free", "series": ["Fluorite oxides with 4 Gd on cation sites, 2 Si on cation sites and 2 anion vacancies, in a cell of 32 formula units, stress-free: the host changes", "HfO2 with 4 X on cation sites, 2 Si on cation sites and 2 anion vacancies, in a cell of 32 formula units, stress-free: the element X changes", "HfO2 with 2n Gd on cation sites, n Si on cation sites and n anion vacancies, in a cell of 32 formula units, stress-free: the number n changes", "HfO2 with 4 Gd on cation sites, 2 X on cation sites and 2 anion vacancies, in a cell of 32 formula units, stress-free: the element X changes"], "method": "Plane-wave PAW DFT in our DFT code, with static nuclei, in a neutral periodic cell of 32 formula units, Hf26Gd4Si2O62. Structures were searched with the learned potential PET-MAD, which also proposed the steps, and relaxed on r²SCAN+rVV10's forces at the k-point (¼, ¼, ¼). Values in r²SCAN, PBEsol and LDA are each relaxed again in that functional, on its own lattice, and HSE06's are single points on the r²SCAN+rVV10 structures. Energies, gaps and charges are taken on four k-points that include Γ, after a search for lower electronic states, which also tries spin in the main method, and in the others if the gap is narrow. A gap is between the last filled and the first empty level there, a defect's included. The smooth cutoff is centred at 570 eV, or 510 eV in HSE06. The cell's edges are free and its angles held, but for the monoclinic phase's own. The polar phase's long axis is a, its polar and spacer layers alternate along b, and its polar axis is c. Space groups are those of the pure oxides. Each phase was tested for a plateau by relaxing its atoms further, towards 0.001 eV/Å, and then its cell if they moved, and any fall of over 0.5 meV per formula unit was kept. The cations are in one fixed quasi-random arrangement. The 4f shell of Gd is held in the core. Coordinations are Hoppe's effective ones, with their weighted bond lengths. PET-MAD tried each compensating vacancy or guest anion on each site in turn, separately in each stress-free phase. With several such vacancies that reaches only a few of their arrangements, so a phase's lowest one may lie several to tens of meV per formula unit under the one that is given. The search for the tetragonal phase leans against forms in which Hf and Zr lose their eighth bond, and of two searches for a sevenfold phase, one that keeps it whole is preferred to one that half collapses. Two cells' levels are lined up by the mean electrostatic potential at their O atoms. There is no vibrational, surface or interface energy.", "known_errors": ["The checks against measurements give mean differences, for r²SCAN+rVV10 unless another method is named. Our marks were set beforehand. A value's is in brackets, and changes between compositions or stresses have to be within 50% of their size, with 80% going the right way.", "The polar phase's lattice constants, against measured ones of HfO2 with Ce, Y or Zr and of ZrO2: 0.6% off on 16 values (mark 1%). This met our marks.", "The HSE06 gap, against a film of Hf0.5Zr0.5O2: 6% too high on 1 value (mark 10%). This met our marks.", "The tetragonal phase's energy over the monoclinic's at 0 K, against the heats of that change in hot HfO2 and ZrO2: 28% too high on 2 values (mark 30%); the change is 98% off. This missed our marks.", "Whether the dopants with which one lab found a high remanent polarisation (Y, La, Sr, Ba, Nd, Sm and Er) favour polar over monoclinic HfO2, at 6.25%, more than those with a low one (Al, Ga, In, Mg, Co and Ni): 42 of 42 pairs go the right way. This met our marks. The order within either group wasn't tested.", "Which way HfO2's phases move with more Y, Sr, Ba, Mg or Ce, against experiment: 5 of 6 go the right way. This met our marks. The wrong one is Mg's.", "Other dopants weren't checked, nor the effects of vacancies or strain.", "VASP's r²SCAN+rVV10 differs by 6% on 23 energies (of 36 meV per formula unit on average).", "In undoped crystals, on 33 energies (of 47 meV per formula unit on average), the differences from the RPA are 6% for r²SCAN+rVV10, 33% for r²SCAN, 13% for PBEsol, 35% for LDA and 50% for HSE06.", "A doped cell's stress-free phases are searched twice, the second time harder. So a lower form may remain.", "Another quasi-random arrangement of the dopants changed 84 energies between phases by 24% on average, and 28 meV per formula unit at most."], "doubts": ["Some of these results are doubtful; see the notes after them."], "energy_over_the_polar_phase_meV_per_formula_unit": {"monoclinic (P2₁/c)": {"r²SCAN+rVV10": 0.6, "r²SCAN": -14.5, "PBEsol": -19.0, "LDA": -10.0, "HSE06": -24.7, "methods_agree_on_the_sign": "too close to tell"}, "antipolar orthorhombic (Pbca)": {"r²SCAN+rVV10": -0.4, "r²SCAN": 9.0, "PBEsol": -1.0, "methods_agree_on_the_sign": "no"}, "tetragonal (P4₂/nmc)": {"r²SCAN+rVV10": -66.7, "r²SCAN": -57.1, "PBEsol": -62.3, "LDA": -73.6, "HSE06": -58.3, "methods_agree_on_the_sign": "yes"}}, "lowest_of_these": {"r²SCAN+rVV10": "tetragonal", "r²SCAN": "tetragonal", "PBEsol": "tetragonal", "LDA": "tetragonal", "HSE06": "tetragonal"}, "r²SCAN+rVV10_over_the_polar_phase_in_two_other_quasi_random_arrangements_searched_once_meV_per_formula_unit": [{"monoclinic": -43.0, "antipolar": -0.1, "tetragonal": -85.3}, {"monoclinic": -35.3, "antipolar": -12.5, "tetragonal": -85.7}], "changes": {"from": "HfO2, stress-free", "the monoclinic (P2₁/c) phase's energy over the polar phase's, in meV per formula unit": {"r²SCAN+rVV10": 44.8, "r²SCAN": 47.2, "PBEsol": 41.8, "LDA": 39.6, "HSE06": 44.6, "methods_agree_on_the_sign": "yes"}, "the antipolar orthorhombic (Pbca) phase's energy over the polar phase's, in meV per formula unit": {"methods_agree_on_the_sign": "yes"}, "the tetragonal (P4₂/nmc) phase's energy over the polar phase's, in meV per formula unit": {"r²SCAN+rVV10": -148.0, "r²SCAN": -139.8, "PBEsol": -137.6, "LDA": -141.9, "HSE06": -135.5, "methods_agree_on_the_sign": "yes"}, "the polar phase's gap, in eV": {"r²SCAN+rVV10": -0.54, "r²SCAN": -0.37, "PBEsol": -0.42, "LDA": -0.45, "HSE06": -0.57, "methods_agree_on_the_sign": "yes"}, "the polar phase's last filled and first empty levels, in eV": {"HSE06": [0.12, -0.45]}}, "phases": {"polar orthorhombic (Pca2₁)": {"search": "PET-MAD relaxed 355 starts, of which 115 kept this phase, and r²SCAN+rVV10 refined 15.", "r²SCAN+rVV10": {"a_b_c_A": [5.283, 5.07, 5.108], "volume_per_cation_site_A3": 34.2, "by_element": {"Gd": {"coordination": 6.8, "bond_A": 2.318, "bader_charge_e": 2.22}, "Hf": {"coordination": 6.2, "bond_A": 2.113, "bader_charge_e": 2.72}, "Si": {"coordination": 4.0, "bond_A": 1.66, "bader_charge_e": 3.3}, "O": {"coordination": 2.9, "bond_A": 2.064, "bader_charge_e": -1.39}}, "mean_anion_shifts_from_fluorite_A": {"tetragonal_along_a": 0.325, "polar_along_c": 0.194, "antipolar_along_c": 0.217}, "rms_shift_from_the_pure_phase_A": 0.31}, "r²SCAN": {"a_b_c_A": [5.319, 5.085, 5.127]}, "PBEsol": {"a_b_c_A": [5.276, 5.068, 5.106]}, "LDA": {"a_b_c_A": [5.202, 5.024, 5.056]}, "gap_eV": {"r²SCAN+rVV10": 4.44, "r²SCAN": 4.61, "PBEsol": 3.96, "LDA": 3.92, "HSE06": 5.57}, "lowest_sites_found": [{"what": "anion vacancy", "bonded_sites": ["Hf", "Hf", "Si"], "nearest_dopant_A": 2.2, "nearest_vacancy_A": 3.0}, {"what": "anion vacancy", "bonded_sites": ["Hf", "Si", "Si"], "nearest_dopant_A": 2.0, "nearest_vacancy_A": 3.0}]}, "monoclinic (P2₁/c)": {"search": "PET-MAD relaxed 187 starts, of which 175 kept this phase, and r²SCAN+rVV10 refined 17.", "r²SCAN+rVV10": {"a_b_c_A": [5.318, 5.204, 5.19], "angles_deg": [90.0, 90.0, 100.1], "volume_per_cation_site_A3": 35.35, "by_element": {"Gd": {"coordination": 6.6, "bond_A": 2.294, "bader_charge_e": 2.21}, "Hf": {"coordination": 6.3, "bond_A": 2.113, "bader_charge_e": 2.71}, "Si": {"coordination": 4.0, "bond_A": 1.656, "bader_charge_e": 3.3}, "O": {"coordination": 3.0, "bond_A": 2.065, "bader_charge_e": -1.39}}}, "r²SCAN": {"a_b_c_A": [5.358, 5.227, 5.191], "angles_deg": [90.0, 90.0, 100.3]}, "PBEsol": {"a_b_c_A": [5.32, 5.206, 5.189], "angles_deg": [90.0, 90.0, 100.4]}, "LDA": {"a_b_c_A": [5.226, 5.152, 5.154], "angles_deg": [90.0, 90.0, 100.5]}, "gap_eV": {"r²SCAN+rVV10": 4.15, "r²SCAN": 4.24, "PBEsol": 3.74, "LDA": 3.69, "HSE06": 5.29}, "last_filled_and_first_empty_levels'_shifts_from_the_polar_phase_eV": {"HSE06": [0.11, -0.17]}, "lowest_sites_found": [{"what": "anion vacancy", "bonded_sites": ["Hf", "Hf", "Si"], "nearest_dopant_A": 2.1, "nearest_vacancy_A": 2.8}, {"what": "anion vacancy", "bonded_sites": ["Hf", "Hf", "Si"], "nearest_dopant_A": 2.1, "nearest_vacancy_A": 2.8}]}, "antipolar orthorhombic (Pbca)": {"search": "PET-MAD relaxed 259 starts, of which 201 kept this phase, and r²SCAN+rVV10 refined 5.", "r²SCAN+rVV10": {"a_b_c_A": [5.272, 5.035, 5.064], "volume_per_cation_site_A3": 33.6, "by_element": {"Gd": {"coordination": 6.8, "bond_A": 2.315, "bader_charge_e": 2.21}, "Hf": {"coordination": 6.4, "bond_A": 2.118, "bader_charge_e": 2.72}, "Si": {"coordination": 4.9, "bond_A": 1.734, "bader_charge_e": 3.31}, "O": {"coordination": 3.1, "bond_A": 2.083, "bader_charge_e": -1.39}}}, "r²SCAN": {"a_b_c_A": [5.285, 5.05, 5.081]}, "PBEsol": {"a_b_c_A": [5.269, 5.035, 5.063]}, "LDA": {"a_b_c_A": [5.223, 4.992, 5.015]}, "gap_eV": {"r²SCAN+rVV10": 4.42, "r²SCAN": 4.48, "PBEsol": 3.91, "LDA": 3.85, "HSE06": 5.57}, "last_filled_and_first_empty_levels'_shifts_from_the_polar_phase_eV": {"HSE06": [-0.07, -0.07]}, "lowest_sites_found": [{"what": "anion vacancy", "bonded_sites": ["Hf", "Hf", "Hf", "Si"], "nearest_dopant_A": 2.2, "nearest_vacancy_A": 5.6}, {"what": "anion vacancy", "bonded_sites": ["Hf", "Hf", "Hf", "Si"], "nearest_dopant_A": 2.2, "nearest_vacancy_A": 5.6}]}, "tetragonal (P4₂/nmc)": {"search": "PET-MAD relaxed 179 starts, of which 171 kept this phase, and r²SCAN+rVV10 refined 18.", "r²SCAN+rVV10": {"a_b_c_A": [5.148, 5.108, 5.107], "volume_per_cation_site_A3": 33.57, "by_element": {"Gd": {"coordination": 7.2, "bond_A": 2.327, "bader_charge_e": 2.21}, "Hf": {"coordination": 6.6, "bond_A": 2.13, "bader_charge_e": 2.73}, "Si": {"coordination": 4.0, "bond_A": 1.652, "bader_charge_e": 3.31}, "O": {"coordination": 3.1, "bond_A": 2.084, "bader_charge_e": -1.4}}, "rms_shift_from_the_pure_phase_A": 0.41, "share_of_Hf_and_Zr_with_eight_bonds_of_those_that_vacancies_allow": 0.41}, "r²SCAN": {"a_b_c_A": [5.17, 5.119, 5.122]}, "PBEsol": {"a_b_c_A": [5.146, 5.103, 5.105]}, "LDA": {"a_b_c_A": [5.09, 5.062, 5.058]}, "gap_eV": {"r²SCAN+rVV10": 4.82, "r²SCAN": 4.86, "PBEsol": 4.29, "LDA": 4.24, "HSE06": 5.97}, "last_filled_and_first_empty_levels'_shifts_from_the_polar_phase_eV": {"HSE06": [-0.21, 0.2]}, "lowest_sites_found": [{"what": "anion vacancy", "bonded_sites": ["Gd", "Hf", "Si", "Si"], "nearest_dopant_A": 2.1, "nearest_vacancy_A": 3.3}, {"what": "anion vacancy", "bonded_sites": ["Hf", "Hf", "Hf", "Si"], "nearest_dopant_A": 2.1, "nearest_vacancy_A": 3.3}]}, "non-polar orthorhombic (Pbcn)": {"search": "PET-MAD relaxed 403 starts, of which 95 kept this phase, and r²SCAN+rVV10 refined 5.", "not_found": "In r²SCAN+rVV10 it relaxed to a structure nearer to the polar phase. It ended 0.24 Å rms from the pure polar phase, with 1 atom over 0.7 Å from its sites, and 19% of the way to the tetragonal phase. That end lies at +14.6 meV per formula unit from the polar phase."}}, "r²SCAN+rVV10_structure_of_the_polar_phase": {"cell_A": [[10.565, 0.0, 0.0], [0.0, 10.14, 0.0], [0.0, 0.0, 10.215]], "fractional_positions": {"Gd": "0.0126 0.0008 0.0004; 0.5014 0.4890 0.4952; 0.4916 0.7434 0.7481; 0.7456 0.4991 0.2514", "Hf": "0.0144 0.0040 0.5039; 0.0044 0.2454 0.2545; 0.9961 0.2384 0.7409; 0.0071 0.5092 0.9950; 0.9858 0.5128 0.5209; 0.9709 0.7544 0.2627; 0.9828 0.7475 0.7532; 0.2318 0.9971 0.2561; 0.2367 0.9995 0.7569; 0.2634 0.2379 0.9949; 0.2772 0.2155 0.5033; 0.2346 0.5126 0.7430; 0.2752 0.7337 0.0004; 0.2660 0.7416 0.5010; 0.5247 0.0086 0.9933; 0.5174 0.0031 0.4840; 0.4823 0.2449 0.7543; 0.5186 0.5035 0.0001; 0.4930 0.7429 0.2406; 0.7367 0.0196 0.2366; 0.7320 0.0111 0.7367; 0.7934 0.2476 0.9966; 0.7749 0.2463 0.4984; 0.7359 0.5038 0.7537; 0.7631 0.7395 0.9975; 0.7442 0.7523 0.5039", "Si": "0.1958 0.5450 0.2695; 0.4904 0.2500 0.2529", "O": "0.1517 0.1452 0.1339; 0.1178 0.1426 0.3863; 0.1441 0.1325 0.6272; 0.1246 0.1511 0.8717; 0.1603 0.3910 0.2517; 0.0898 0.3941 0.6483; 0.1766 0.4036 0.9371; 0.1525 0.6216 0.1338; 0.0919 0.6144 0.3725; 0.1238 0.6426 0.6207; 0.1135 0.6365 0.8729; 0.0738 0.8985 0.1872; 0.1645 0.8908 0.4213; 0.0661 0.9096 0.6779; 0.1834 0.8904 0.9153; 0.4027 0.1651 0.1449; 0.3522 0.0686 0.3936; 0.3940 0.1095 0.6284; 0.3634 0.1007 0.8861; 0.4060 0.3144 0.3762; 0.3326 0.3517 0.6479; 0.4233 0.3426 0.9214; 0.4046 0.6164 0.1146; 0.3227 0.5945 0.3509; 0.3643 0.6066 0.6203; 0.3621 0.5960 0.8752; 0.3228 0.8495 0.1716; 0.4286 0.8254 0.4221; 0.3155 0.8535 0.6589; 0.4274 0.8454 0.9347; 0.6627 0.1298 0.0880; 0.5884 0.1450 0.3307; 0.6430 0.1395 0.5955; 0.6066 0.1295 0.8482; 0.5541 0.3768 0.1754; 0.6742 0.3846 0.4207; 0.5844 0.3926 0.6891; 0.6851 0.3973 0.9358; 0.6400 0.6391 0.1219; 0.6044 0.6466 0.3728; 0.6423 0.6280 0.6239; 0.6231 0.6281 0.8791; 0.5723 0.9088 0.1642; 0.6755 0.9145 0.4035; 0.5860 0.9046 0.6423; 0.6729 0.8985 0.9059; 0.8940 0.1261 0.1345; 0.8658 0.1184 0.3707; 0.8917 0.1117 0.6221; 0.8625 0.1169 0.8636; 0.8988 0.3723 0.1297; 0.9345 0.3611 0.4013; 0.8442 0.3620 0.6457; 0.9360 0.3560 0.8872; 0.9020 0.6276 0.1255; 0.8527 0.6230 0.3938; 0.8789 0.6143 0.6420; 0.8642 0.5990 0.8842; 0.8221 0.8568 0.1644; 0.9156 0.8545 0.4266; 0.8219 0.8486 0.6693; 0.9192 0.8331 0.9155"}}, "notes_on_the_results": {"doubts": ["The cell that is listed as the polar phase is strongly distorted, and lies 33% of the way to the tetragonal phase. The other energies count from it.", "The cell that is listed as tetragonal is so only on average. It has distorted with the cell's own period, and only 41% of the Hf and Zr that could have eight bonds keep them. An undistorted tetragonal phase would lie higher."]}, "run_times": ["one phase's search with PET-MAD, and its r²SCAN+rVV10 relaxations in our DFT code, 20 runs (94 atoms): 973 to 7,556 s each on 8 vCPUs (AMD EPYC, Intel Xeon).", "tighter r²SCAN+rVV10 relaxations of the phases in our DFT code, 12 runs (94 atoms): 73 to 588 s each on 8 vCPUs (AMD EPYC, Intel Xeon).", "r²SCAN+rVV10 single points in our DFT code, with a search for lower electronic states and Bader charges (94 atoms): 1,604 s on 8 vCPUs (AMD EPYC).", "the phases, bands and saddle relaxed again in r²SCAN, in our DFT code, with steps from PET-MAD (94 atoms): 8,982 s on 8 vCPUs (Intel Xeon).", "tighter r²SCAN relaxations of the phases in our DFT code (94 atoms): 329 s on 8 vCPUs (AMD EPYC 9755).", "r²SCAN single points in our DFT code, with a search for lower electronic states (94 atoms): 786 s on 8 vCPUs (AMD EPYC 9755).", "the phases, bands and saddle relaxed again in PBEsol, in our DFT code, with steps from PET-MAD (94 atoms): 4,544 s on 8 vCPUs (Intel Xeon).", "tighter PBEsol relaxations of the phases in our DFT code (94 atoms): 202 s on 8 vCPUs (AMD EPYC).", "PBEsol single points in our DFT code, with a search for lower electronic states (94 atoms): 412 s on 8 vCPUs (AMD EPYC).", "the phases, bands and saddle relaxed again in LDA, in our DFT code, with steps from PET-MAD (94 atoms): 6,943 s on 8 vCPUs (Intel Xeon).", "tighter LDA relaxations of the phases in our DFT code (94 atoms): 145 s on 8 vCPUs (AMD EPYC).", "LDA single points in our DFT code, with a search for lower electronic states (94 atoms): 341 s on 8 vCPUs (AMD EPYC).", "HSE06 single points in our DFT code, with a search for lower electronic states (94 atoms): 68 s on one H100.", "r²SCAN+rVV10 single points in our DFT code, with a search for lower electronic states, 2 runs (94 atoms): 281 to 416 s each on 8 vCPUs (AMD EPYC, AMD EPYC 9755)."]}